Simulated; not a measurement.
{"property": "binding energies and charge levels of a defect pair", "host": "bixbyite In₂O₃", "formula": "In2O3", "space_group": "Ia-3", "defect": "Mg on a site of In next to Mg on a site of In", "symbol": "Mg_In–Mg_In", "method": "The defects' values and the gaps are calculated by DFT, and not measured. The main ones are the hybrid HSE06's, with PBE0's and r²SCAN's beside them where those were obtained. The program is the DFT code (and for some runs version 0.2.0), a plane-wave PAW code, at 420 eV, with one mean-value k-point in each supercell. In every functional the cell is held at r²SCAN's lattice, and the host's sites and the distances between them are r²SCAN's. At each charge r²SCAN relaxed many starts in the small cell (sites, bonds made or broken, spins and random moves), and the best of those in the main cell. HSE06 then relaxed the best few at the charges that might be stable, with further starts where a carrier might settle on one atom. PBE0, whose gap is wider, relaxed HSE06's lowest states again. Charged cells have Kumagai and Oba's correction (Phys. Rev. B 89, 195205), by our own code, with the static permittivity. Band edges are the perfect crystal's in the same functional, a hybrid's from a coarse mesh plus r²SCAN's change to a fine one, and they aren't shifted to the measured gap. As a check of the size, r²SCAN's lowest structures were relaxed again in the large cell. There is no spin–orbit coupling, dispersion term or vibrational energy. Each run's spin is collinear and fixed. Open shells with no net spin were tried only on dangling bonds in a covalent crystal, or where some moments had turned over by themselves. Holes on separate anions were mostly tried only with parallel spins, so their net spin is undecided.", "known_error": "Against 60 measured levels of pairs, most of them in Si and none a deep one in an oxide, this method's HSE06 missed by 0.09 eV on average and by at most 0.42, so close levels or spins may be in the wrong order, and 14 of the 60 came out metastable or at or beyond a band's edge. Against 18 measured binding energies HSE06 missed by 0.21 eV on average and by at most 0.74, nearly always binding too strongly. Other functionals' values weren't checked against measurements. Levels in wide-gap oxides and nitrides are probably less sure, since they move with the share of exact exchange. The large cell moved about 95% of r²SCAN's levels and bindings by 0.09 eV or less, though it tends to move a layered host's further. Searching 61 defects again, with three times the random moves, found a lower state in HSE06 for 5 of them, by 0.2 to 0.5 eV, and at 7 of 183 stable charges.", "definitions": "The two parts are nearest neighbours of their kinds of site, and an interstitial lies beside its partner or on an atom beside it. A binding energy is the separate parts' energy less the pair's, so it's positive where they attract. At a fixed charge the parts share it in the cheapest way that their counted states allow, which may leave a hole (h⁺) or an electron (e⁻) to the crystal. At a given Fermi level each has its own stable charge, and electrons come and go at that level. A neutral defect is the lowest of its neutral state and its charged ones with their carriers given to the crystal, at the band's edge or self-trapped. Each charge has the lowest sites, shape and spin that were found for it, so a level may join states on unlike sites. Levels are thermodynamic. Stable charges, structures and unlabelled values are HSE06's. A level at or just beyond an edge is of a localised state, and may lie inside the real gap, above all where HSE06's is too narrow. Another functional's values are for the same charges, from its own valence band, and may lie outside its own gap. They're left out where no such state was obtained in it, or its lowest isn't counted. A state isn't counted if a carrier has over 30% of its weight spread on the far half of the atoms, so shallow, hydrogen-like levels are missing, and such a donor or acceptor shows as charged across the gap. Nor is one in which the host breaks down at an extreme charge, by joining its anions with more holes than the parts bring or by further atoms leaving their sites, though most that have a milder charge's shape do count, as do most pairs with v_O at +2. Such states weren't searched in full. A state's energy is its cell's less the perfect cell's, with its electrons exchanged at the valence band's top and no reservoir for its atoms. Its nearest atoms are in Å from its middle. An atom's moment is the spin in its share of the cell, which can be a neighbour's dangling bond's. A small v is a vacancy.", "notes_with_values_in_HSE06_unless_they_name_another_method": ["Some of these results are doubtful; see the notes after them."], "band_gap_eV": {"HSE06": 2.6, "PBE0": 3.3, "r2SCAN": 1.66}, "binding_energies": {"at_fixed_charge": [{"reaction": "Mg_In(0) + Mg_In(+1) → Mg_In–Mg_In(+1)", "doubt": "Undecided, since in HSE06 it would move by -0.8 eV with the rearranged states that aren't counted.", "binding_eV": {"HSE06": 1.48, "PBE0": 1.49, "r2SCAN": 0.89, "r2SCAN_in_the_large_cell": 0.88}}, {"reaction": "Mg_In(0) + Mg_In(0) → Mg_In–Mg_In(0)", "doubt": "Undecided, since in HSE06 it would move by -0.9 eV with the rearranged states that aren't counted.", "binding_eV": {"HSE06": 1.37, "PBE0": 1.39, "r2SCAN": 0.82, "r2SCAN_in_the_large_cell": 0.84}}, {"reaction": "Mg_In(-1) + Mg_In(-1) → Mg_In–Mg_In(-2)", "binding_eV": {"HSE06": -0.43, "PBE0": -0.43, "r2SCAN": -0.45, "r2SCAN_in_the_large_cell": -0.44}}], "by_fermi_level_in_HSE06": [{"fermi_level": "the host's own trapped hole's", "reaction": "Mg_In(+1) + Mg_In(+1) + e⁻ → Mg_In–Mg_In(+1)", "doubt": "Undecided, since in HSE06 it would move by -2.7 eV with the rearranged states that aren't counted.", "binding_eV": {"HSE06": 1.23}}, {"fermi_level": "mid-gap", "reaction": "Mg_In(-1) + Mg_In(-1) → Mg_In–Mg_In(0) + 2 e⁻", "binding_eV": {"HSE06": 0.29}}, {"fermi_level": "the conduction band's bottom", "reaction": "Mg_In(-1) + Mg_In(-1) → Mg_In–Mg_In(-2)", "binding_eV": {"HSE06": -0.43}}], "between_neutral_defects_in_HSE06": {"binding_eV": {"HSE06": 1.37}, "with_their_carriers_in_the_crystal": []}}, "stable_charges_in_HSE06": [1, 0, -2], "charge_transition_levels": [{"transition": "(+1/0)", "above_valence_band_eV": {"HSE06": 0.46, "PBE0": 0.84, "r2SCAN": 0.01, "r2SCAN_in_the_large_cell": 0.0}, "below_conduction_band_in_HSE06_eV": 2.14}, {"transition": "(0/-2)", "above_valence_band_eV": {"HSE06": 1.66, "PBE0": 2.05, "r2SCAN": 0.86, "r2SCAN_in_the_large_cell": 0.85}, "below_conduction_band_in_HSE06_eV": 0.94}], "levels_of_metastable_charges_between": [{"transition": "(0/-1)", "above_valence_band_eV": {"HSE06": 1.94, "r2SCAN": 0.94}, "below_conduction_band_in_HSE06_eV": 0.66}, {"transition": "(-1/-2)", "above_valence_band_eV": {"HSE06": 1.39, "r2SCAN": 0.77}, "below_conduction_band_in_HSE06_eV": 1.22}], "parts_alone": {"Mg_In": {"stable_charges_in_HSE06": [1, 0, -1], "charge_transition_levels": [{"transition": "(+1/0)", "above_valence_band_eV": {"HSE06": 0.36, "PBE0": 0.74, "r2SCAN": -0.05, "r2SCAN_in_the_large_cell": -0.04}, "below_conduction_band_in_HSE06_eV": 2.25}, {"transition": "(0/-1)", "above_valence_band_eV": {"HSE06": 0.76, "PBE0": 1.14, "r2SCAN": 0.22, "r2SCAN_in_the_large_cell": 0.22}, "below_conduction_band_in_HSE06_eV": 1.84}]}}, "states": [{"method": "HSE06", "charge": 1, "stable_for_fermi_levels_eV": [0.0, 0.46], "net_spin_μB": 1, "structure": "One Mg lies on a 6-fold site of In, with 5 O at 1.98 to 2.17 Å. One Mg lies on a 6-fold site of In, with 6 O at 2.05 to 2.11 Å. Those two atoms are 3.60 Å apart. Of the host's other atoms, these have drawn together: O–O from 2.96 to 1.48 Å. Of the host's other atoms, these have drawn apart: In–O from 2.23 to 3.06 Å. Its largest moments, in μB, are 0.68 on O, 0.18 on O and 0.11 on O.", "energy_eV": {"HSE06": 7354.013}, "of_which_Kumagai_Oba_correction_eV": -0.022, "nearest_atoms": ["Mg 1.21 -1.31 -0.25", "Mg -1.21 1.31 0.25", "O 2.62 -2.16 0.84", "O 2.44 -0.19 -1.41", "O -2.55 2.55 1.19", "O -0.67 0.81 -1.67", "O -1.67 1.91 -1.68", "O -2.47 -0.21 0.89", "O 0.35 0.17 1.07", "O 0.28 -2.39 -1.80", "O 0.21 2.76 0.86", "O -0.13 -2.47 0.93"], "next_state_found": {"method": "HSE06", "higher_by_eV": {"HSE06": 0.11}, "net_spin_μB": 1, "structure": "One Mg lies on a 6-fold site of In, with 6 O at 2.05 to 2.22 Å. One Mg lies on a 6-fold site of In, with 6 O at 2.09 to 2.18 Å. Those two atoms are 4.03 Å apart. Of the host's other atoms, these have drawn together: O–O from 2.96 to 1.48 Å. Of the host's other atoms, these have drawn apart: In–O from 2.23 to 3.05 Å and In–O from 2.23 to 3.09 Å. Its largest moments, in μB, are 0.80 on O and 0.10 on O."}}, {"method": "HSE06", "charge": 0, "stable_for_fermi_levels_eV": [0.46, 1.66], "net_spin_μB": 0, "structure": "One Mg lies on a 6-fold site of In, with 5 O at 1.99 to 2.17 Å. One Mg lies on a 6-fold site of In, with 6 O at 2.04 to 2.14 Å. Those two atoms are 3.47 Å apart. Of the host's other atoms, these have drawn together: O–O from 2.96 to 1.48 Å. Of the host's other atoms, these have drawn apart: In–O from 2.23 to 3.04 Å.", "energy_eV": {"HSE06": 7354.473}, "of_which_Kumagai_Oba_correction_eV": 0, "nearest_atoms": ["Mg 1.12 -1.30 -0.22", "Mg -1.12 1.30 0.22", "O 2.60 -2.19 0.77", "O 0.28 0.11 1.10", "O -0.68 0.80 -1.74", "O 2.40 -0.22 -1.47", "O -2.56 2.53 1.11", "O -1.67 1.90 -1.75", "O -2.50 -0.23 0.79", "O 0.18 2.90 0.79", "O -0.15 -2.65 0.86", "O 0.26 -2.41 -1.87"], "next_state_found": {"method": "HSE06", "higher_by_eV": {"HSE06": 0.04}, "net_spin_μB": 0, "structure": "One Mg lies on a 6-fold site of In, with 6 O at 2.06 to 2.14 Å. One Mg lies on a 6-fold site of In, with 6 O at 2.09 to 2.48 Å. Those two atoms are 4.09 Å apart. Of the host's other atoms, these have drawn together: O–O from 2.96 to 1.48 Å. Of the host's other atoms, these have drawn apart: In–O from 2.23 to 3.07 Å and In–O from 2.23 to 3.02 Å."}}, {"method": "HSE06", "charge": -1, "stable_for_fermi_levels_eV": null, "net_spin_μB": 1, "structure": "One Mg lies on a 6-fold site of In, with 6 O at 2.10 to 2.18 Å. One Mg lies on a 6-fold site of In, with 6 O at 2.12 to 2.26 Å. Those two atoms are 3.96 Å apart. Its largest moments, in μB, are 0.82 on O.", "energy_eV": {"HSE06": 7356.416}, "of_which_Kumagai_Oba_correction_eV": 0.304}, {"method": "HSE06", "charge": -2, "stable_for_fermi_levels_eV": [1.66, 2.6], "net_spin_μB": 0, "structure": "One Mg lies on a 6-fold site of In, with 6 O at 2.06 to 2.27 Å. One Mg lies on a 6-fold site of In, with 6 O at 2.14 to 2.21 Å. Those two atoms are 3.75 Å apart.", "energy_eV": {"HSE06": 7357.803}, "of_which_Kumagai_Oba_correction_eV": 0.896, "nearest_atoms": ["Mg -1.40 0.00 -1.24", "Mg 1.40 0.00 1.24", "O 0.08 0.93 -0.15", "O 0.07 -0.97 -2.38", "O 0.04 -1.35 2.23", "O 2.39 -1.42 -0.06", "O 0.48 1.40 2.62", "O 2.85 1.33 0.32", "O -2.23 -1.36 0.29", "O 2.78 -0.97 2.68", "O -2.68 1.40 -0.07", "O -2.22 1.34 -2.83", "O -2.68 -1.42 -2.46"], "next_state_found": {"method": "HSE06", "higher_by_eV": {"HSE06": 0.07}, "net_spin_μB": 0, "structure": "One Mg lies on a 6-fold site of In, with 6 O at 2.11 to 2.25 Å. One Mg lies on a 6-fold site of In, with 6 O at 2.11 to 2.22 Å. Those two atoms are 3.23 Å apart."}}], "search": {"charges_tried": [-4, -3, -2, -1, 0, 1, 2], "r2SCAN_relaxations_in_the_small_cell": 304, "r2SCAN_relaxations_in_the_main_cell": 39, "HSE06_relaxations": 36}, "host_crystal": {"lattice": "relaxed in r²SCAN", "primitive_cell_Å": ["5.0785 5.0785 5.0785", "5.0785 -5.0785 -5.0785", "-5.0785 5.0785 -5.0785"], "atoms_Å": ["In 0.0000 0.0000 0.0000", "In 0.0000 5.0785 0.0000", "In 0.0000 0.0000 -5.0785", "In 5.0785 0.0000 0.0000", "In -2.1945 5.0785 -2.5393", "In 7.2731 0.0000 -2.5393", "In 2.1945 0.0000 -2.5393", "In 2.8840 5.0785 -2.5393", "In 2.5393 2.8840 0.0000", "In 2.5393 2.1945 -5.0785", "In 7.6178 2.1945 0.0000", "In -2.5393 2.8840 -5.0785", "In 0.0000 2.5393 -7.2731", "In 5.0785 2.5393 2.1945", "In 5.0785 2.5393 -2.8840", "In 0.0000 2.5393 -2.1945", "O 0.9685 1.4232 -3.7361", "O 4.1100 3.6553 -1.3424", "O -0.9685 3.6553 -3.7361", "O 6.0471 1.4232 -1.3424", "O 0.9685 8.7339 -1.3424", "O 4.1100 -3.6553 -3.7361", "O -0.9685 6.5017 -1.3424", "O 6.0471 -1.4232 -3.7361", "O 1.3424 6.0471 -3.6553", "O 3.7361 -0.9685 -1.4232", "O 1.3424 4.1100 -1.4232", "O 3.7361 0.9685 -3.6553", "O 3.7361 6.0471 3.6553", "O 1.3424 -0.9685 -8.7339", "O 3.7361 4.1100 1.4232", "O 1.3424 0.9685 -6.5017", "O 1.4232 6.4210 0.9685", "O 3.6553 -1.3424 -6.0471", "O 3.6553 6.4210 -0.9685", "O 1.4232 -1.3424 -4.1100", "O 3.6553 3.7361 -4.1100", "O 1.4232 1.3424 -0.9685", "O 1.4232 3.7361 -6.0471", "O 3.6553 1.3424 0.9685"], "static_permittivity_in_r2SCAN_xx_yy_zz": [10.5, 10.5, 10.5], "supercells": {"small": {"atoms": 80, "nearest_image_Å": 10.2}, "main": {"atoms": 160, "nearest_image_Å": 14.4, "matrix": [[-1, 1, 0], [-1, -1, -2], [-1, -2, -1]], "k_point": [-0.02, 0.52, -0.25]}, "large": {"atoms": 320, "nearest_image_Å": 17.6}}}, "notes_on_the_results": {"notes_with_values_in_HSE06_unless_they_name_another_method": ["Mg_In–Mg_In(+1) has more bonds between the host's anions than at -2, so its further holes may be held by the rearranged host as much as by the defect.", "Mg_In–Mg_In(+1) has a state in which atoms of the host have joined or left their sites to take the further holes, which isn't counted. It would lie under the less positive charges for a Fermi level below 0.96 eV. The state that is given lies 0.50 eV above it.", "Mg_In–Mg_In(+2) has a state in which atoms of the host have joined or left their sites to take the further holes, which isn't counted. It would lie under the less positive charges for a Fermi level below 0.44 eV.", "Mg_In(+1) has a state in which atoms of the host have joined or left their sites to take the further holes, which isn't counted. It would lie under the less positive charges for a Fermi level below 1.19 eV. The state that is given lies 1.26 eV above it.", "Mg_In(+2) has a state in which atoms of the host have joined or left their sites to take the further holes, which isn't counted. It would lie under the less positive charges for a Fermi level below 0.95 eV.", "In HSE06 the host traps a hole by itself, 0.11 eV from the band's edge, so a further one that a defect holds no more than 0.05 eV deeper isn't counted."]}, "run_times": ["search of many r²SCAN relaxations, four at a time, in the small cell, 8 runs (80 atoms): 521 to 1,571 s each on 16 vCPUs (AMD EPYC).", "r²SCAN relaxation, in the main cell, 40 runs: 64 to 703 s each on 8 vCPUs (AMD EPYC, Intel Xeon).", "HSE06 band edges, in the primitive cell (40 atoms): 15 s on 32 vCPUs (AMD EPYC).", "r²SCAN band edges, in the primitive cell, 2 runs (40 atoms): 7 to 12 s each on 32 vCPUs (AMD EPYC).", "HSE06 relaxation, in the main cell, 37 runs: 6 to 39 s each on one H100.", "r²SCAN relaxation, in the large cell: 54 s on 32 vCPUs (AMD EPYC).", "r²SCAN relaxation, in the large cell, 4 runs: 6 to 12 s each on one H100.", "PBE0 relaxation, in the main cell, 5 runs: 6 to 12 s each on one H100.", "PBE0 band edges, in the primitive cell (40 atoms): 12 s on 32 vCPUs (AMD EPYC)."]}